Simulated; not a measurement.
{"formula": "Ba2Au4Sn3Ge", "space_group": "P-4m2", "property": "Mössbauer parameters", "of": {"nucleus": "197Au"}, "method": {"name": "r²SCAN", "program": "dft", "known_error": "Those of linear gold(I) were 11 to 38% too small, and those of square-planar gold(III) up to 1.9 mm/s off, most of all where the measured one is near zero."}, "notes": ["Spin–orbit coupling is left out, which can move the gradients at and beside Au and Sn. In our tests it moved some heavy elements' by next to nothing, and Bi's in Bi₂Se₃ by over half.", "Where the asymmetry is near 1, the signs and Vzz's axis say little.", "The line was fitted to shifts from −1.47 to +2.45 mm/s, so one outside that range may be further off."], "caution": "Some of these results are doubtful; see the notes after them.", "values": {"sites": {"Au1": {"isomer_shift_mm_per_s": null, "quadrupole_splitting_mm_per_s": -0.64, "Vzz_1e21_V_per_m2": -6.0, "asymmetry": 0, "Vzz_axis": "along c"}, "Au2": {"isomer_shift_mm_per_s": null, "quadrupole_splitting_mm_per_s": -0.61, "Vzz_1e21_V_per_m2": -5.72, "asymmetry": 0, "Vzz_axis": "along c"}, "Au3": {"isomer_shift_mm_per_s": null, "quadrupole_splitting_mm_per_s": 0.42, "Vzz_1e21_V_per_m2": 3.52, "asymmetry": 0.9, "Vzz_axis": "at right angles to c"}}}, "structure": {"cell": {"a": 4.815, "c": 11.021}, "sites": [["Ba", "2g", 0, 0.5, 0.2497], ["Au", "1a", 0, 0, 0], ["Au", "1b", 0.5, 0.5, 0], ["Au", "2g", 0, 0.5, 0.6216], ["Sn", "1c", 0.5, 0.5, 0.5], ["Sn", "2g", 0, 0.5, 0.8725], ["Ge", "1d", 0, 0, 0.5]], "relaxed_in": "r²SCAN", "starting_structure": "a calculated one from the Alexandria database"}, "ground_state": {"method": "r²SCAN", "program": "dft", "energy_above_hull_meV_per_atom": 14, "magnetic_order": "none"}, "notes_on_the_results": {"notes": ["The parameters are for atoms at rest. Velocities are for the γ ray of 77.3 keV. The splitting has the sign of eQVzz, for the ground level's tabulated quadrupole moment Q of +547 mb (Stone, IAEA, INDC(NDS)-0833, 2021). A site's number counts its element's sites in the structure's order.", "At Au1 the isomer shift comes out as +2.99 mm/s.", "At Au2 the isomer shift comes out as +3.01 mm/s.", "At Au3 the isomer shift comes out as +3.46 mm/s.", "At Au3, a coarser mesh of k-points changes the quadrupole splitting by 0.03 mm/s.", "By Löwdin's projections in the DFT code, Au1's d orbitals hold 9.66 electrons, and dxy + dx²−y² − (dxz + dyz)/2 − dz² is 0.00, with z along the axis of Vzz; Au2's d orbitals hold 9.66 electrons, and dxy + dx²−y² − (dxz + dyz)/2 − dz² is +0.01, with z along the axis of Vzz; Au3's d orbitals hold 9.59 electrons, and dxy + dx²−y² − (dxz + dyz)/2 − dz² is +0.01, with z along the axis of Vzz. These counts move charge from anions to cations, so they compare only between sites with like neighbours, and to about 0.03 electron. A positive imbalance makes Vzz more positive, but uneven p orbitals, which aren't counted, often outweigh it.", "The isomer shift is against a source in Pt, from the density at the nucleus by a straight line that is fitted to the measured shifts of 12 sites. It misses those by nearly a fifth of their range, so the shift isn't given as a value."]}, "run_times": {"this_property": ["r²SCAN single point with electric field gradients (10 atoms, 1,568 k-points): 5.2 min on 4 vCPUs (Intel Xeon).", "r²SCAN single point with electric field gradients on a coarser k-mesh as a check (10 atoms, 726 k-points): 39 s on 4 vCPUs (Intel Xeon).", "r²SCAN single point (10 atoms, 384 k-points): 42 s on 4 vCPUs (AMD EPYC).", "Together these used 26 vCPU-minutes."]}}